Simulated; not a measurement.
{"formula": "HfAu8", "space_group": "I4/mmm", "property": "optical response and colour of a metal", "method": {"name": "r²SCAN", "program": "dft", "known_error": "In our tests on 21 metals, its reflectance near 633 nm missed the measured one by 4 percentage points in the median, but by 19 to 28 in copper, TiN and AuAl₂, and in an earlier test by 38 in VN."}, "notes": ["The spectrum is that of independent particles, without local fields or spin–orbit coupling. The free electrons' damping isn't calculated, but taken as 0.1 eV. The transitions between bands are smeared by 0.1 eV, and their lifetimes, which would smooth peaks and dips, are left out.", "A reflectance is a flat surface's at normal incidence, and the colour is that of its mirror reflection in daylight. They and ε are means over polarisations. The film is free-standing and has that mean ε, and the sunlight is AM1.5G. The sphere is far smaller than the wavelength, and a value for a range is a mean over photon energy. The dip is the lowest clear local minimum from 390 to 750 nm, and its place is only rough.", "r²SCAN puts the filled d bands of Au too high, so any transitions from them begin too low, in a true metal by some tenths of an eV.", "The lowest plasmon is taken as the first energy at which ε₁ rises through zero with an ε₂ under 2, or under 5 if that zero is sharp."], "values": {"unscreened_plasma_energy_of_free_electrons_eV": 4.78, "least_unscreened_plasma_energy_over_polarisations_eV": 4.64, "polarisation_of_plasmon_and_onset": "none, as they are those of the mean ε", "lowest_plasmon_eV": null, "interband_onset_eV": null, "reflectance_percent": {"450 nm": 42, "550 nm": 46, "633 nm": 64, "650 nm": 64}, "permittivity_at_633_nm": {"ε1": -9.0, "ε2": 13}, "dip_in_reflectance": {"wavelength_nm": 490, "reflectance_percent": 39}, "interband_ε2": {"0.5 eV": 114, "0.75 eV": 62, "1 eV": 46, "1.25 eV": 29, "1.5 eV": 18, "2 eV": 12, "3 eV": 15, "5 eV": 7.3}, "plasmonic_quality_−ε1/ε2_at_633_nm": 0.67, "colour_CIELAB": {"L*": 76, "a*": 12, "b*": 8, "C*": 15}, "sunlight_absorbed_by_an_opaque_piece_percent": 36, "daylight_through_a_10_nm_film_percent": 40, "width_of_hyperbolic_range_eV": 0.0, "absorption_of_a_small_sphere_in_water_um2_per_um3": {"400 to 700 nm": 19, "700 to 1350 nm": 4.6}, "mean_interband_ε2_from_800_to_2500_nm": 49}, "structure": {"cell": {"a": 8.909, "c": 4.059}, "sites": [["Hf", "2a", 0, 0, 0], ["Au", "8h", 0.3372, 0.3372, 0], ["Au", "8i", 0.3298, 0, 0]], "relaxed_in": "r²SCAN", "starting_structure": "a calculated one from the Alexandria database"}, "ground_state": {"method": "r²SCAN", "program": "dft", "energy_above_hull_meV_per_atom": 64, "magnetic_order": "none"}, "notes_on_the_results": {"notes": ["The free electrons' plasma energy is 4.78 eV (4.6 across c and 5.1 along c). The mean ε₁ first rises through zero at 2.42 eV, but with an ε₂ of 9.7 that is too damped to count as a plasmon. The mean ε has no plasmon up to 23 eV.", "Up to 8 eV, the mean ε₂ of the transitions between bands has a local peak of 16 at 3.2 eV. It is already over 1 at 0.3 eV, the lowest energy that is looked at, so no onset is given.", "At 633 nm, depending on the polarisation, it reflects 62% across c and 70% along c, a contrast of 8 points.", "Between 0.5 and 5 eV, a small sphere of it in water absorbs with its most prominent peak at 2.20 eV, where its cross-section for each volume is 26 μm² per μm³ and ε is −4.4 + 8.5i for the polarisation that absorbs most. By 5 eV that cross-section has risen further, to 70. The sphere's plasmon needs ε₁ near −3.5 and a small ε₂.", "From 6.79 eV to 7.16 eV, ε₁ is negative for one polarisation and positive for another, and that is the widest of several such stretches. But to count as hyperbolic it has to be larger in size than ε₂ in both, and no such range is 0.05 eV wide. Within that stretch it comes nearest at 7.03 eV, where ε is 0.09 + 4.3i across c and −0.10 + 4.3i along c."]}, "run_times": {"this_property": ["r²SCAN single point with independent-particle optics (9 atoms, 375 k-points, 144 bands, k·p interpolation between the k-points): 86 s on 4 vCPUs (AMD EPYC)."]}}